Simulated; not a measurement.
{"formula": "C8H14N4O", "space_group": "P-1", "property": "electric field gradients and quadrupole couplings", "method": {"name": "r²SCAN+rVV10", "program": "dft", "known_error": "In our tests on 74 crystals, 83 quadrupole couplings of various elements lay typically 10% from the measured ones, and within 25% four times in five, though small ones can be far off."}, "notes": ["The gradients are for atoms at rest. Vzz is the tensor's principal value of largest size. A coupling is the size of eQVzz/h, for the isotope's tabulated quadrupole moment Q (Stone, IAEA, INDC(NDS)-0833, 2021). A site's number counts its element's sites in the structure's order.", "Our tests had no ²H, and no ¹⁴N in a molecule. Where water or a CH₃, NH₃ or NH₄ group turns, a measured coupling is an average, and can be far smaller.", "The remaining notes are on the crystal's structure and ground state.", "In a crystal of molecules, the gap in r²SCAN+rVV10 was typically 35 to 45% narrower than by G₀W₀ in our tests."], "caution": "Some of these results are doubtful; see the notes after them.", "values": {"sites": {"C1": {"Vzz_1e21_V_per_m2": -0.51, "asymmetry": 0.88}, "C2": {"Vzz_1e21_V_per_m2": 2.42, "asymmetry": 0.35}, "C3": {"Vzz_1e21_V_per_m2": 0.74, "asymmetry": 0.41}, "C4": {"Vzz_1e21_V_per_m2": 1.95, "asymmetry": 0.9}, "C5": {"Vzz_1e21_V_per_m2": 1.23, "asymmetry": 0.26}, "C6": {"Vzz_1e21_V_per_m2": 1.43, "asymmetry": 0.25}, "C7": {"Vzz_1e21_V_per_m2": 0.68, "asymmetry": 0.58}, "C8": {"Vzz_1e21_V_per_m2": 3.21, "asymmetry": 0.54}, "H1": {"Vzz_1e21_V_per_m2": 2.86, "asymmetry": 0.03, "isotope": "2H", "quadrupole_coupling_size_MHz": 0.197, "highest_NQR_line_MHz": 0.15}, "H2": {"Vzz_1e21_V_per_m2": 2.98, "asymmetry": 0.23, "isotope": "2H", "quadrupole_coupling_size_MHz": 0.206, "highest_NQR_line_MHz": 0.166}, "H3": {"Vzz_1e21_V_per_m2": 2.72, "asymmetry": 0.03, "isotope": "2H", "quadrupole_coupling_size_MHz": 0.188, "highest_NQR_line_MHz": 0.142}, "H4": {"Vzz_1e21_V_per_m2": 2.79, "asymmetry": 0.04, "isotope": "2H", "quadrupole_coupling_size_MHz": 0.193, "highest_NQR_line_MHz": 0.146}, "H5": {"Vzz_1e21_V_per_m2": 2.82, "asymmetry": 0.04, "isotope": "2H", "quadrupole_coupling_size_MHz": 0.195, "highest_NQR_line_MHz": 0.148}, "H6": {"Vzz_1e21_V_per_m2": 2.75, "asymmetry": 0.03, "isotope": "2H", "quadrupole_coupling_size_MHz": 0.19, "highest_NQR_line_MHz": 0.144}, "H7": {"Vzz_1e21_V_per_m2": 2.79, "asymmetry": 0.03, "isotope": "2H", "quadrupole_coupling_size_MHz": 0.193, "highest_NQR_line_MHz": 0.146}, "H8": {"Vzz_1e21_V_per_m2": 2.81, "asymmetry": 0.04, "isotope": "2H", "quadrupole_coupling_size_MHz": 0.194, "highest_NQR_line_MHz": 0.148}, "H9": {"Vzz_1e21_V_per_m2": 2.86, "asymmetry": 0.06, "isotope": "2H", "quadrupole_coupling_size_MHz": 0.197, "highest_NQR_line_MHz": 0.151}, "H10": {"Vzz_1e21_V_per_m2": 2.84, "asymmetry": 0.02, "isotope": "2H", "quadrupole_coupling_size_MHz": 0.196, "highest_NQR_line_MHz": 0.148}, "H11": {"Vzz_1e21_V_per_m2": 2.94, "asymmetry": 0.19, "isotope": "2H", "quadrupole_coupling_size_MHz": 0.203, "highest_NQR_line_MHz": 0.162}, "H12": {"Vzz_1e21_V_per_m2": 2.79, "asymmetry": 0.03, "isotope": "2H", "quadrupole_coupling_size_MHz": 0.193, "highest_NQR_line_MHz": 0.146}, "H13": {"Vzz_1e21_V_per_m2": 2.7, "asymmetry": 0.01, "isotope": "2H", "quadrupole_coupling_size_MHz": 0.187, "highest_NQR_line_MHz": 0.141}, "H14": {"Vzz_1e21_V_per_m2": 2.84, "asymmetry": 0.03, "isotope": "2H", "quadrupole_coupling_size_MHz": 0.196, "highest_NQR_line_MHz": 0.148}, "O": {"Vzz_1e21_V_per_m2": -12.7, "asymmetry": 0.59, "isotope": "17O", "quadrupole_coupling_size_MHz": 7.88, "highest_NQR_line_MHz": 2.23}, "N1": {"Vzz_1e21_V_per_m2": -9.6, "asymmetry": 0.45, "Vzz_axis": "at 88° to the line to its nearest atom, an H", "isotope": "14N", "quadrupole_coupling_size_MHz": 4.75, "highest_NQR_line_MHz": 4.09}, "N2": {"Vzz_1e21_V_per_m2": 9.28, "asymmetry": 0.49, "Vzz_axis": "at 56° to its shortest bond (to C)", "isotope": "14N", "quadrupole_coupling_size_MHz": 4.59, "highest_NQR_line_MHz": 4.0}, "N3": {"Vzz_1e21_V_per_m2": -10.3, "asymmetry": 0.6, "Vzz_axis": "at 41° to its shortest bond (to C)", "isotope": "14N", "quadrupole_coupling_size_MHz": 5.08, "highest_NQR_line_MHz": 4.58}, "N4": {"Vzz_1e21_V_per_m2": -8.2, "asymmetry": 0.8, "Vzz_axis": "at 88° to the line to its nearest atom, an H", "isotope": "14N", "quadrupole_coupling_size_MHz": 4.05, "highest_NQR_line_MHz": 3.85}}}, "structure": {"cell": {"a": 5.675, "b": 8.677, "c": 10.106, "alpha": 66.91, "beta": 79.73, "gamma": 87.89}, "sites": [["C", "2i", 0.0265, 0.2685, 0.2157], ["C", "2i", 0.1766, 0.1375, 0.305], ["C", "2i", 0.2492, 0.1552, 0.4332], ["C", "2i", 0.2648, 0.8535, 0.1353], ["C", "2i", 0.2648, 0.6166, 0.3807], ["C", "2i", 0.3471, 0.2234, 0.7582], ["C", "2i", 0.4099, 0.7192, 0.2293], ["C", "2i", 0.4512, 0.61, 0.1407], ["H", "2i", 0.0102, 0.3758, 0.2465], ["H", "2i", 0.0583, 0.0608, 0.1064], ["H", "2i", 0.0991, 0.3134, 0.0984], ["H", "2i", 0.0967, 0.1885, 0.4984], ["H", "2i", 0.0862, 0.5815, 0.3735], ["H", "2i", 0.155, 0.783, 0.7674], ["H", "2i", 0.248, 0.6887, 0.4491], ["H", "2i", 0.2462, 0.3351, 0.7099], ["H", "2i", 0.2459, 0.1465, 0.8651], ["H", "2i", 0.3196, 0.0388, 0.5025], ["H", "2i", 0.3426, 0.6381, 0.946], ["H", "2i", 0.3585, 0.5021, 0.4308], ["H", "2i", 0.3865, 0.256, 0.3956], ["H", "2i", 0.3702, 0.1513, 0.6901], ["O", "2i", 0.429, 0.5171, 0.8312], ["N", "2i", 0.1788, 0.9858, 0.1654], ["N", "2i", 0.2202, 0.8281, 0.0232], ["N", "2i", 0.2453, 0.0067, 0.2811], ["N", "2i", 0.3342, 0.6794, 0.0287]], "relaxed_in": "r²SCAN+rVV10", "starting_structure": "a measured one from the Crystallography Open Database"}, "ground_state": {"method": "r²SCAN+rVV10", "program": "dft", "energy_above_hull_meV_per_atom": 202, "magnetic_order": "none"}, "notes_on_the_results": {"notes": ["By Löwdin's projections, N1's p orbital along the axis of Vzz holds 1.62 electrons, and the two across it 1.18 each on average; N2's p orbital along the axis of Vzz holds 0.98 electrons, and the two across it 1.43 each on average; N3's p orbital along the axis of Vzz holds 1.57 electrons, and the two across it 1.11 each on average. These counts move charge from anions to cations, so they compare only between sites with like neighbours, and to about 0.03 electron. In our tests such counts followed large changes of a gradient, but not always those of about 10%.", "Where the asymmetry is near 1, Vzz's sign and axis say little.", "The remaining notes are on the crystal's structure and ground state.", "Its volume ends 10% smaller than in the measured structure from which it began. The calculation leaves out thermal and zero-point expansion."]}, "run_times": {"this_property": ["r²SCAN+rVV10 single point with electric field gradients (54 atoms, 96 k-points): 21 s on 16 vCPUs (AMD EPYC).", "r²SCAN+rVV10 single point (54 atoms, 96 k-points): 35 s on 16 vCPUs (AMD EPYC).", "Together these used 15 vCPU-minutes."]}}